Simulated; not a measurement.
{"formula": "C14H20O3", "space_group": "P-1", "property": "band gap", "method": {"name": "HSE06, without phonons or spin–orbit coupling, but for the values that name the coupling", "program": "dft", "known_error": "In our tests on crystals of molecules or rare-gas atoms, HSE06's gap was 2 to 4.6 eV narrower than our G₀W₀'s and 3.8 narrower than one measured band gap, though 0.3 above one edge of absorption."}, "notes": ["Coordinates of k are in the reciprocal axes of the conventional cell."], "structure": {"cell": {"a": 5.422, "b": 10.399, "c": 10.442, "alpha": 88.69, "beta": 89.84, "gamma": 77.63}, "sites": [["C", "2i", 0.0098, 0.0972, 0.1663], ["C", "2i", 0.0319, 0.4158, 0.1662], ["C", "2i", 0.1418, 0.6185, 0.3642], ["C", "2i", 0.1474, 0.9228, 0.3414], ["C", "2i", 0.1728, 0.9935, 0.2148], ["C", "2i", 0.1884, 0.5937, 0.2211], ["C", "2i", 0.2334, 0.7145, 0.1474], ["C", "2i", 0.3118, 0.385, 0.1379], ["C", "2i", 0.3507, 0.6784, 0.4163], ["C", "2i", 0.3474, 0.7235, 0.5539], ["C", "2i", 0.3756, 0.8038, 0.3443], ["C", "2i", 0.4047, 0.9197, 0.1465], ["C", "2i", 0.4362, 0.7804, 0.2033], ["C", "2i", 0.4602, 0.1866, 0.4528], ["H", "2i", 0.011, 0.6232, 0.7398], ["H", "2i", 0.0349, 0.1062, 0.6525], ["H", "2i", 0.043, 0.3151, 0.6251], ["H", "2i", 0.0829, 0.6158, 0.907], ["H", "2i", 0.0392, 0.1373, 0.0721], ["H", "2i", 0.052, 0.7855, 0.1431], ["H", "2i", 0.1574, 0.8553, 0.7817], ["H", "2i", 0.1359, 0.5248, 0.4129], ["H", "2i", 0.1579, 0.9857, 0.4228], ["H", "2i", 0.1591, 0.7802, 0.5777], ["H", "2i", 0.2833, 0.6856, 0.0493], ["H", "2i", 0.2763, 0.235, 0.4129], ["H", "2i", 0.3444, 0.3944, 0.0348], ["H", "2i", 0.3821, 0.9255, 0.0425], ["H", "2i", 0.4119, 0.2885, 0.1742], ["H", "2i", 0.4008, 0.6433, 0.6243], ["H", "2i", 0.3764, 0.2819, 0.8094], ["H", "2i", 0.43, 0.0402, 0.8293], ["H", "2i", 0.4742, 0.9064, 0.5964], ["H", "2i", 0.531, 0.6087, 0.4002], ["O", "2i", 0.0219, 0.4441, 0.8362], ["O", "2i", 0.3995, 0.4848, 0.2056], ["O", "2i", 0.4211, 0.1594, 0.5873]], "relaxed_in": "r²SCAN+rVV10", "starting_structure": "a measured one from the Crystallography Open Database"}, "values": {"band_gap_eV": 5.76, "gap_type": "indirect", "valence_top_at": "zone-boundary point k = (0.5, 0, 0)", "conduction_bottom_at": "zone-boundary point k = (0.5, 0.5, 0.5)", "least_direct_gap_eV": 5.8, "least_direct_gap_at": "zone-boundary point k = (0.5, 0, −0.5)", "band_gap_with_spin_orbit_eV": 5.76}, "ground_state": {"method": "r²SCAN+rVV10", "program": "dft", "energy_above_hull_meV_per_atom": 173, "band_gap_eV": 4.62, "magnetic_order": "none"}, "notes_on_the_results": {"notes": ["Spin–orbit coupling doesn't change the gap in r²SCAN on this structure, and so is taken not to change HSE06's.", "The remaining notes are on the crystal's structure and ground state.", "Its volume ends 8% smaller than in the measured structure from which it began. The calculation leaves out thermal and zero-point expansion."]}, "run_times": {"this_property": ["HSE06 single point with band energies (74 atoms, 12 k-points, bands at 4 k-points): 55 s on 32 vCPUs (Intel Xeon).", "r²SCAN single point, 2 runs (74 atoms): 8 s (20 k-points) and 34 s (72 k-points) on 16 vCPUs (Intel Xeon).", "r²SCAN single point with band energies, 2 runs (74 atoms, 20 k-points): 31 s (bands at 51 k-points) and 32 s (bands at 75 k-points) on 16 vCPUs (Intel Xeon).", "r²SCAN+SOC single point with band energies (74 atoms, 20 k-points, with a search for the band edges over many further k-points): 48 s on 16 vCPUs (Intel Xeon).", "Together these used 70 vCPU-minutes.", "Of these, the runs added for a study of the band edges with spin–orbit coupling (methods run: r²SCAN, r²SCAN+SOC) used 41 vCPU-minutes.", "A calculation may also rest on runs that weren't added for it."]}}